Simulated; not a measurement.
{"material": "P6₃/mmc Ti(10-11) on P4₂/mnm RuO₂(101)", "family": "joints between two conductors", "design": {"substrate": "RuO2", "film": "Ti", "fit": 1}, "method": "One abrupt interface between two stoichiometric slabs in vacuum, at 0 K, with the film strained to the substrate. Indices are on the axes of each space group's standard setting. Each crystal was relaxed beforehand in r²SCAN+rVV10 in VASP. The learned potential PET-MAD ranked its faces and endings, and with D3 chose the arrangement, and but for magnetic metals and some other magnets set the film's thinning and inner displacements and each slab's far face, which DFT holds as they are. r²SCAN+rVV10 in our DFT code (PAW, 480 eV, dipole correction) relaxed up to 6 Å on each side of the interface, and the same atoms of each slab alone, for up to three pairs of endings. The values are those of the pair with the highest work of separation less the cost of its two cuts, which is the potential's less what the bare slabs gain in DFT.", "check_against_measurements": {"summary": "The works were compared with published values for 30 pairs. The 6 pairs of solid elements, whose values rest on estimated surface energies, were 0.27 J/m² off (root mean square), but the 24 of a metal on a carbide, nitride or boride, mostly measured as liquid drops and then raised by 28% (the median by which the solid metals' calculated surface energies exceed their liquids' measured surface tensions), were 1.3 J/m² too high on average, and their differences hardly beat predicting none (1.15 against 1.26 J/m²). The work functions of 41 faces, nearly all of elements, were 0.31 eV off, and 0.11 eV too low on average. Works between other compounds, and the distance, are unchecked. About a fifth of the library was added after this comparison: most of its magnets, ordered alloys and semimetals, every crystal of over 24 atoms, and those with Pr, Nd or a noble gas.", "properties": {"work of separation": {"bar": "missed, with an error in a change of 1.18 J/m², against a bar of 0.45 and 1.44 for predicting no change", "least_change_taken_as_resolved": "1.45 J/m²"}, "contact potential": {"bar": "missed, with an error in a change of 0.41 eV, against a bar of 0.30 and 0.82 for predicting no change", "least_change_taken_as_resolved": "0.45 eV"}}}, "warnings": ["Nothing tests how far the two crystals would react in time, or whether this interface could be grown. Other faces, endings or oxygen contents can give very different values."], "caution": "Some of these results are doubtful; see the notes after them.", "substrate": {"formula": "RuO2", "space_group": "P4_2/mnm", "lattice_lengths_A": [4.469, 4.469, 3.11], "face": "(101)", "cells_in_the_ending": 1, "outer_planes_before_relaxing": "O₂, Ru₂ at 0.8 Å, O₂ at 1.6 Å, O₂ at 2.6 Å", "on_the_relaxed_bare_face": "each element's outermost atom lies at a depth of 0.0 Å for O and 0.7 Å for Ru", "bare_work_function_eV": 5.34}, "film": {"formula": "Ti", "space_group": "P6_3/mmc", "lattice_lengths_A": [2.93, 2.93, 4.638], "face": "(10-11)", "cells_in_the_ending": 1, "outer_planes_before_relaxing": "Ti, Ti at 0.4 Å, Ti at 2.2 Å, Ti at 2.6 Å", "note": "The lattice lengths are the unstrained crystal's, and the bare levels the strained film's.", "bare_work_function_eV": 3.86}, "fit": "3 cells of Ti(10-11) on 2 of RuO₂(101), with [1-10-1] along [1-1-1], in 48.7 Å² and 96 atoms; the film is strained by +3.0% and +1.7% in the plane and −2.5% along its normal", "values": {"work_of_separation_J_per_m2": 7.11, "shortest_distance_across_A": 1.84, "contact_potential_eV": -1.49}, "standard_errors": {}, "definitions": {"work_of_separation_J_per_m2": "The energy to part the interface into two relaxed slabs, with the film still strained.", "shortest_distance_across_A": "The shortest distance between an atom of the substrate and one of the film.", "contact_potential_eV": "The film's work function less the substrate's, on the bare faces that join."}, "search": ["the learned potential PET-MAD, with D3's dispersion, relaxed 32 placings, and has a work of separation of 7.29 J/m² for this one", "RuO₂ ends, before relaxing and in one cell of its face, in O₂, Ru₂ at 0.8 Å, O₂ at 1.6 Å, O₂ at 2.6 Å", "Ti ends, before relaxing and in one cell of its face, in Ti, Ti at 0.4 Å, Ti at 2.2 Å, Ti at 2.6 Å"], "other_endings": [], "bonding": "shortest distance across 1.84 Å (Ti–O, the film's atom first); contacts within 1.17 times their covalent radii and 0.7 Å of both atoms' shortest: Ti–O 34.9 per nm² at 1.84–2.34 Å, Ti–Ru 14.4 per nm² at 2.27–2.60 Å", "structure": {"cell_A": [[4.469, 5.444, 0.0], [-4.469, 5.444, 0.0], [0.0, 0.0, 38.4]], "symbols": "O O Ru Ru O O O O Ru Ru O O O O Ru Ru O O O O Ru Ru O O O O Ru Ru O O O O Ru Ru O O O O Ru Ru O O O O Ru Ru O O O O Ru Ru O O O O Ru Ru O O Ti Ti Ti Ti Ti Ti Ti Ti Ti Ti Ti Ti Ti Ti Ti Ti Ti Ti Ti Ti Ti Ti Ti Ti Ti Ti Ti Ti Ti Ti Ti Ti Ti Ti Ti Ti", "substrate_atoms": 60, "positions_from_the_learned_potential_A": [[-3.17, 5.89, 7.18], [0.94, 3.17, 7.18], [0.12, 1.68, 7.92], [2.12, 4.4, 7.92], [-1.33, 8.21, 8.67], [-0.9, 5.49, 8.66], [1.37, 4.21, 9.67], [0.86, 1.49, 9.67], [-0.02, 5.33, 10.43], [-2.21, 8.05, 10.43], [-1.37, 6.45, 11.22], [-0.86, 9.18, 11.22], [1.36, 2.43, 12.21], [0.87, 5.16, 12.21], [0.0, 3.55, 12.99], [-2.23, 6.28, 12.99], [3.08, 4.67, 13.75], [-0.87, 7.41, 13.78], [-3.07, 6.1, 14.77], [0.88, 3.37, 14.73], [0.02, 1.79, 15.5], [2.21, 4.53, 15.5], [-1.33, 8.42, 16.34], [-0.88, 5.66, 16.27], [1.42, 4.47, 17.3], [0.87, 1.8, 17.45], [4.26, 5.27, 17.99], [2.38, 3.06, 18.2], [-1.53, 6.58, 18.88], [0.1, 8.33, 20.55], [1.3, 5.89, 7.18], [0.94, 8.61, 7.18], [0.12, 7.12, 7.92], [-2.35, 4.4, 7.92], [-1.33, 2.77, 8.67], [3.57, 5.49, 8.66], [-3.1, 4.21, 9.67], [0.86, 6.93, 9.67], [-0.02, 10.78, 10.43], [2.25, 8.05, 10.43], [3.1, 6.45, 11.22], [-0.86, 3.73, 11.22], [1.36, 7.88, 12.21], [-3.6, 5.16, 12.21], [-0.0, 9.0, 12.99], [2.23, 6.28, 12.99], [-1.39, 4.67, 13.78], [-0.83, 1.93, 13.75], [1.34, 6.13, 14.74], [0.86, 8.85, 14.78], [-0.03, 7.25, 15.56], [-2.19, 4.51, 15.55], [-1.31, 2.93, 16.19], [3.55, 5.68, 16.19], [-2.91, 4.38, 17.62], [0.79, 7.09, 17.42], [0.01, 5.42, 18.17], [-1.97, 2.45, 18.11], [2.08, 5.53, 20.63], [-0.58, 3.66, 19.09], [-2.5, 3.43, 31.22], [3.44, 6.4, 30.81], [1.97, 4.61, 29.24], [1.95, 7.61, 28.78], [3.45, 5.92, 27.04], [-1.03, 3.43, 26.63], [1.95, 7.18, 24.87], [3.57, 4.67, 24.44], [-1.0, 2.95, 22.66], [2.17, 6.01, 22.46], [3.63, 4.53, 20.08], [0.19, 1.8, 19.2], [0.48, 3.43, 31.22], [-2.51, 6.4, 30.81], [0.48, 10.05, 29.24], [0.46, 2.16, 28.78], [-2.51, 5.92, 27.04], [1.95, 3.43, 26.63], [0.46, 1.73, 24.87], [-2.47, 4.67, 24.49], [1.91, 3.03, 22.91], [-3.71, 6.07, 22.21], [-2.23, 4.8, 19.4], [-1.67, 7.39, 20.59], [-1.01, 8.88, 31.22], [0.47, 6.4, 30.81], [-1.01, 4.61, 29.24], [-1.03, 7.61, 28.78], [0.47, 5.92, 27.04], [0.46, 8.88, 26.63], [-1.03, 7.18, 24.87], [0.52, 4.7, 24.51], [0.57, 8.45, 22.47], [-0.96, 5.65, 22.44], [0.69, 4.2, 20.5], [1.21, 6.96, 19.66]], "relaxed_positions_A": [[-3.17, 5.89, 7.18], [0.94, 3.17, 7.18], [0.12, 1.68, 7.92], [2.12, 4.4, 7.92], [-1.33, 8.21, 8.67], [-0.9, 5.49, 8.66], [1.37, 4.21, 9.67], [0.86, 1.49, 9.67], [-0.02, 5.33, 10.43], [-2.21, 8.05, 10.43], [-1.37, 6.45, 11.22], [-0.86, 9.18, 11.22], [1.36, 2.43, 12.21], [0.87, 5.16, 12.21], [0.0, 3.55, 12.99], [-2.23, 6.28, 12.99], [3.09, 4.67, 13.74], [-0.88, 7.41, 13.77], [-3.09, 6.1, 14.77], [0.89, 3.36, 14.73], [0.03, 1.78, 15.52], [2.19, 4.52, 15.5], [-1.32, 8.43, 16.3], [-0.9, 5.68, 16.25], [1.39, 4.4, 17.28], [0.94, 1.74, 17.49], [4.25, 5.24, 18.02], [2.45, 3.11, 18.25], [-1.26, 6.75, 18.99], [0.04, 8.49, 20.71], [1.3, 5.89, 7.18], [0.94, 8.61, 7.18], [0.12, 7.12, 7.92], [-2.35, 4.4, 7.92], [-1.33, 2.77, 8.67], [3.57, 5.49, 8.66], [-3.1, 4.21, 9.67], [0.86, 6.93, 9.67], [-0.02, 10.78, 10.43], [2.25, 8.05, 10.43], [3.1, 6.45, 11.22], [-0.86, 3.73, 11.22], [1.36, 7.88, 12.21], [-3.6, 5.16, 12.21], [0.0, 9.0, 12.99], [2.23, 6.28, 12.99], [-1.38, 4.66, 13.77], [-0.84, 1.93, 13.77], [1.32, 6.12, 14.75], [0.88, 8.84, 14.77], [-0.03, 7.26, 15.54], [-2.19, 4.5, 15.54], [-1.27, 2.95, 16.22], [3.53, 5.67, 16.21], [-2.91, 4.38, 17.66], [0.81, 7.08, 17.41], [0.02, 5.4, 18.14], [-2.04, 2.47, 18.15], [1.99, 5.7, 20.57], [-0.6, 3.64, 19.07], [-2.5, 3.49, 31.3], [3.44, 6.46, 30.89], [1.97, 4.67, 29.32], [1.95, 7.67, 28.86], [3.45, 5.98, 27.12], [-1.03, 3.49, 26.71], [1.95, 7.24, 24.95], [3.56, 4.73, 24.5], [-0.98, 2.99, 22.75], [2.03, 6.04, 22.44], [3.52, 4.57, 20.11], [0.12, 1.77, 19.14], [0.48, 3.49, 31.3], [-2.51, 6.46, 30.89], [0.48, 10.11, 29.32], [0.46, 2.22, 28.86], [-2.51, 5.98, 27.12], [1.95, 3.49, 26.71], [0.46, 1.79, 24.95], [-2.49, 4.74, 24.53], [1.84, 3.09, 22.96], [-3.77, 6.07, 22.33], [-2.11, 4.87, 19.33], [-1.77, 7.5, 20.67], [-1.01, 8.94, 31.3], [0.47, 6.46, 30.89], [-1.01, 4.67, 29.32], [-1.03, 7.67, 28.86], [0.47, 5.98, 27.12], [0.46, 8.94, 26.71], [-1.03, 7.24, 24.95], [0.43, 4.74, 24.61], [0.5, 8.43, 22.6], [-0.99, 5.74, 22.51], [0.71, 4.23, 20.43], [0.95, 7.07, 19.67]], "largest_force_eV_per_A": 0.044}, "notes_on_the_results": {"warnings": ["The joined cell has rearranged, moving an atom of O in RuO₂ by 2.2 Å and an atom of Ti in Ti by 1.6 Å, and another search could end elsewhere.", "The crystals have begun to react or mix, and the values include that. These atoms have lost at least half of their shortest bonds to their own crystal, and are bonded to the other: 2 O of RuO₂ (from Ru to Ti)."]}, "run_times": ["structure search with the learned potential PET-MAD and D3 (96 atoms): 267 s on 16 vCPUs (Intel Xeon).", "r²SCAN+rVV10 relaxation of a slab in our DFT code, 3 runs (36 to 96 atoms): 45 to 440 s each on 16 vCPUs (Intel Xeon).", "r²SCAN+rVV10 single point of a slab in our DFT code, 3 runs (36 to 96 atoms): 183 to 396 s each on 16 vCPUs (Intel Xeon)."]}